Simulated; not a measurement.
{"formula": "CoGaV3Se8", "space_group": "R3m", "property": "phonon spectrum", "method": {"name": "harmonic phonons by finite displacements in r²SCAN", "program": "The DFT code for the forces and phonopy 4.13 for the interpolation, with our own scripts for the force constants and sums", "known_error": "In our tests of r²SCAN on magnetic insulators, mostly with a U, the highest optical frequency at Γ, without any longitudinal shift, was typically 1% from the measured one and at worst 35% (17 crystals), and the entropy, which lacks the spins' part, up to 22% too low (4)."}, "notes": ["The force constants are from frozen waves at 4 distinct wavevectors, on a superlattice that is at least 14 Å across.", "The LO–TO splitting is from Born charges and ε∞ found by perturbation theory with PBEsol+U, on the crystal as relaxed in PBEsol+U, with a U of 3.32 eV on Co and 2.4 eV on V, so the longitudinal modes and the highest frequency are less sure than the rest.", "The sums over the modes are given whether or not the crystal survives to each temperature, and leave out anharmonicity, thermal expansion and the spins' part.", "An instability between the calculated wavevectors could be missed, as could a weak one to a uniform strain.", "The Debye temperature is that of a Debye spectrum with the same mean frequency, and can lie far from the usual one, which rests on the sound waves.", "The dispersion's lines are in the reciprocal axes of the conventional cell, and run from Γ up to the wave that doubles the primitive cell. A point with * is interpolated, which is least sure for the lowest branches, and can make a real mode imaginary. At ζ = 0 the longitudinal modes have their shift for that direction.", "Wavevectors q are in the reciprocal axes of the conventional cell.", "The remaining notes are on the crystal's structure and ground state.", "r²SCAN's large moments can open a gap in a chalcogenide or pnictide of Fe, Co or Ni that is really a metal, as FeSe is, though a real gap may also be over twice as wide.", "r²SCAN can choose the wrong magnetic order, or give one to a crystal that really has none."], "values": {"has_imaginary_modes": false, "highest_frequency_cm-1": 338, "optical_frequencies_at_gamma_cm-1": [82, 82, 90, 100, 100, 108, 118, 118, 131, 133, 133, 141, 141, 147, 157, 157, 171, 175, 175, 191, 216, 219, 219, 227, 232, 232, 233, 233, 240, 240, 253, 253, 292, 331, 331, 338], "frequencies_at_zone_boundary_cm-1": {"q = (0, 0, 3/2)": [45, 45, 82, 82, 87, 100, 100, 103, 121, 122, 122, 123, 133, 133, 134, 148, 148, 155, 155, 167, 167, 168, 190, 206, 218, 221, 221, 230, 230, 232, 240, 240, 246, 251, 251, 285, 326, 326, 338], "q = (1/2, 0, 1/2)": [56, 58, 71, 73, 84, 100, 110, 112, 117, 120, 125, 127, 129, 136, 136, 147, 148, 157, 157, 159, 166, 166, 189, 201, 217, 219, 219, 227, 231, 238, 242, 244, 249, 251, 266, 287, 321, 327, 333], "q = (0, 1/2, 1)": [71, 74, 78, 80, 86, 95, 107, 112, 118, 118, 123, 127, 127, 137, 138, 146, 148, 154, 155, 162, 162, 170, 188, 198, 217, 218, 223, 226, 230, 236, 236, 244, 250, 253, 266, 286, 322, 326, 330]}, "dispersion_cm-1": {"(ζ, 0, 0)": {"ζ = 0": [0, 0, 0, 82, 82, 90, 100, 100, 108, 118, 118, 131, 133, 133, 141, 142, 147, 157, 157, 171, 175, 176, 191, 216, 219, 219, 227, 232, 233, 233, 233, 240, 240, 253, 257, 291, 331, 331, 338], "ζ = 3/4*": [48, 63, 80, 82, 87, 88, 102, 105, 113, 120, 125, 128, 131, 137, 139, 144, 146, 154, 158, 162, 167, 169, 189, 204, 217, 220, 221, 230, 231, 237, 238, 240, 245, 251, 261, 286, 324, 328, 334], "ζ = 3/2": [71, 74, 78, 80, 86, 95, 107, 112, 118, 118, 123, 127, 127, 137, 138, 146, 148, 154, 155, 162, 162, 170, 188, 198, 217, 218, 223, 226, 230, 236, 236, 244, 250, 253, 266, 286, 322, 326, 330]}, "(ζ, ζ, 0)": {"ζ = 0": [0, 0, 0, 82, 82, 90, 100, 100, 108, 118, 118, 131, 133, 133, 141, 142, 147, 157, 157, 171, 175, 176, 191, 216, 219, 219, 227, 232, 233, 233, 233, 240, 240, 253, 257, 291, 331, 331, 338], "ζ = 1/3*": [64, 76, 79, 82, 86, 90, 106, 110, 115, 120, 123, 128, 133, 134, 142, 144, 148, 153, 155, 162, 164, 167, 189, 197, 216, 218, 222, 224, 234, 236, 242, 243, 250, 251, 266, 286, 322, 327, 329], "ζ = 1/2": [71, 74, 78, 80, 86, 95, 107, 112, 118, 118, 123, 127, 127, 137, 138, 146, 148, 154, 155, 162, 162, 170, 188, 198, 217, 218, 223, 226, 230, 236, 236, 244, 250, 253, 266, 286, 322, 326, 330]}, "(0, 0, ζ)": {"ζ = 0": [0, 0, 0, 82, 82, 90, 100, 100, 108, 118, 118, 131, 133, 133, 141, 141, 147, 157, 157, 172, 175, 175, 192, 216, 219, 219, 231, 232, 232, 233, 234, 240, 240, 253, 253, 292, 331, 331, 338], "ζ = 3/4*": [30, 30, 63, 84, 84, 89, 99, 99, 114, 120, 120, 132, 132, 132, 141, 144, 144, 156, 156, 170, 171, 171, 191, 211, 220, 220, 222, 231, 231, 232, 240, 240, 243, 252, 252, 288, 328, 328, 338], "ζ = 3/2": [45, 45, 82, 82, 87, 100, 100, 103, 121, 122, 122, 123, 133, 133, 134, 148, 148, 155, 155, 167, 167, 168, 190, 206, 218, 221, 221, 230, 230, 232, 240, 240, 246, 251, 251, 285, 326, 326, 338]}}, "density_of_states": {"bin_width_cm-1": 20, "percent_of_modes": [0, 1, 2, 5, 8, 10, 12, 11, 8, 3, 7, 13, 8, 2, 3, 0, 8]}, "mean_frequency_cm-1": 177, "mean_frequency_by_element_cm-1": {"Co": 176, "Ga": 177, "V": 231, "Se": 157}, "debye_temperature_of_the_mean_frequency_K": 340, "widest_gap_cm-1": 29, "branch_groups": [{"branches": 22, "range_cm-1": [0, 176], "kinetic_energy_percent": {"Se": 78}}, {"branches": 13, "range_cm-1": [188, 266], "kinetic_energy_percent": {"Se": 43, "V": 33, "Co": 13, "Ga": 11}}, {"branches": 1, "range_cm-1": [285, 292], "kinetic_energy_percent": {"V": 74, "Se": 25}}, {"branches": 3, "range_cm-1": [321, 338], "kinetic_energy_percent": {"V": 65, "Se": 32}}], "zero_point_energy_meV_per_atom": 32.9, "vibrational_free_energy_meV_per_atom": {"50 K": 33, "100 K": 29, "200 K": 11, "298 K": -17, "600 K": -147, "1000 K": -379}, "vibrational_entropy_J_per_K_mol_atoms": {"50 K": 2.9, "100 K": 10.3, "200 K": 23.3, "298 K": 32.3, "600 K": 49.1, "1000 K": 61.7}, "isochoric_heat_capacity_J_per_K_mol_atoms": {"50 K": 6.5, "100 K": 15.1, "200 K": 21.5, "298 K": 23.3, "600 K": 24.5, "1000 K": 24.8}, "isochoric_specific_heat_at_298_K_J_per_g_K": 0.331, "mean_on_site_force_constant_N_per_m": {"Co": 120, "Ga": 150, "V": 179, "Se": 134}, "rms_displacement_along_one_axis_at_298_K_Å": {"Co": 0.091, "Ga": 0.085, "V": 0.082, "Se": 0.086}, "rms_displacement_along_one_axis_at_0_K_Å": {"Co": 0.044, "Ga": 0.041, "V": 0.042, "Se": 0.041}, "rms_displacement_by_axis_at_298_K_Å": {"Co": {"c": 0.087, "perpendicular to c": 0.093}, "Ga": {"c": 0.088, "perpendicular to c": 0.083}, "V": {"c": 0.084, "perpendicular to c": 0.082}, "Se": {"c": 0.087, "perpendicular to c": 0.086}}}, "structure": {"cell": {"a": 7.258, "c": 17.55}, "sites": [["Co", "3a", 0, 0, 0], ["Ga", "3a", 0, 0, 0.4107], ["V", "9b", 0.1431, 0.8569, 0.8694], ["Se", "3a", 0, 0, 0.2708], ["Se", "3a", 0, 0, 0.7756], ["Se", "9b", 0.1492, 0.8508, 0.1143], ["Se", "9b", 0.1597, 0.8403, 0.6103]], "relaxed_in": "r²SCAN", "starting_structure": "a calculated one, made by putting other elements into a structure from the Materials Project or the Crystallography Open Database and relaxing it with the learned potential PET-OMat"}, "ground_state": {"method": "r²SCAN", "program": "dft", "energy_above_hull_meV_per_atom": 0, "magnetic_order": "antiferromagnetic"}, "notes_on_the_results": {"notes": ["The optical frequencies at Γ are without the shift of the longitudinal modes, which takes none above the highest.", "The zone's boundary is listed only where a wave doubles the cell. The softest mode there has 71% of its kinetic energy on Se and 21% on V, and moves the atoms mostly perpendicular to c.", "The forces are those of its calculated antiferromagnetic order at 0 K."]}, "run_times": {"this_property": ["r²SCAN single point, 77 runs (spin-polarised): from 35 s (26 atoms, 108 k-points) to 4.2 min (52 atoms, 54 k-points) on 16 vCPUs, summing to 3.1 h.", "PBEsol+U single point, 4 runs (26 atoms, spin-polarised): from 27 s (25 k-points) to 91 s (128 k-points) on 4 vCPUs (Intel Xeon 6975P-C), summing to 4.0 min.", "PBEsol+U search for the lowest filling of the orbitals (26 atoms, 4 k-points, spin-polarised, light settings): 30 s on 4 vCPUs (Intel Xeon 6975P-C).", "PBEsol+U relaxation (26 atoms, 32 k-points, spin-polarised, 6 steps): 2.2 min on 4 vCPUs (Intel Xeon 6975P-C).", "PBEsol+U single point with band energies, 2 runs (26 atoms, 108 k-points, spin-polarised): 4.0 min (bands at 22 k-points) and 4.2 min (bands at 36 k-points) on 4 vCPUs (Intel Xeon).", "PBEsol+U DFPT permittivity and Born charges with their ground state (26 atoms, 108 k-points, 144-point k-mesh for the field's response in a reduced basis, spin-polarised): 17 min on 32 vCPUs (AMD EPYC).", "phonopy, phonon spectrum and thermal properties from given force constants (13 atoms): 3 s on 4 vCPUs (AMD EPYC).", "phonopy, phonon density of states from given force constants (13 atoms): 2 s on 4 vCPUs (AMD EPYC).", "phonopy, phonon dispersion from given force constants (13 atoms): 2 s on 4 vCPUs (AMD EPYC).", "Together these used 60 vCPU-hours."]}}